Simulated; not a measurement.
{"formula": "Li6HfTi2N6", "space_group": "P-3", "property": "Bader charges", "method": {"name": "r²SCAN, with Bader's analysis of the density", "program": "our DFT code", "known_error": "In our tests on over 100 crystals, our DFT code's and VASP's mean charges of an element differed by 0.01 e in the median, and by about 0.3 e at most, in perchlorates, where our DFT code's match a calculation with all the electrons."}, "notes": ["A Bader charge is not an oxidation state: in a salt it's usually smaller, and in an alloy it also counts how the atoms share the space.", "Our own script averages the atoms' charges, and gives any maximum of the density on a bond between two like atoms of a non-metal or metalloid to those atoms.", "The values leave out spin–orbit coupling.", "The remaining notes are on the crystal's structure and ground state.", "The gap in r²SCAN is typically 20 to 30% too narrow, by our tests."], "values": {"mean_charges_e": {"Li": 0.85, "Hf": 2.36, "Ti": 2.02, "N": -1.92}, "mean_basin_volumes_Å3": {"Li": 2.9, "Hf": 10.3, "Ti": 7.8, "N": 16.0}}, "structure": {"cell": {"a": 5.457, "c": 5.388}, "sites": [["Li", "6g", 0.0284, 0.3516, 0.3761], ["Hf", "1a", 0, 0, 0], ["Ti", "2d", "1/3", "2/3", 0.9557], ["N", "6g", 0.0162, 0.3463, 0.7807]], "relaxed_in": "r²SCAN", "starting_structure": "a calculated one, made by putting other elements into a structure from the Materials Project or the Crystallography Open Database and relaxing it with the learned potential PET-OMat"}, "ground_state": {"method": "r²SCAN", "program": "our DFT code", "energy_above_hull_meV_per_atom": 23, "magnetic_order": "none"}, "run_times": {"this_property": ["Our DFT code, r²SCAN single point with Bader charges (15 atoms, 324 k-points): 29 s on 4 vCPUs (Intel Xeon)."]}}